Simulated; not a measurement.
{"formula": "MnZr6I12", "space_group": "R-3", "property": "Bader charges", "method": {"name": "r²SCAN+rVV10, with Bader's analysis of the density", "program": "our DFT code", "known_error": "In our tests on over 100 crystals, our DFT code's and VASP's mean charges of an element differed by 0.01 e in the median, and by about 0.3 e at most, in perchlorates, where our DFT code's match a calculation with all the electrons."}, "notes": ["Sites are numbered by element in the order of the structure's list, and are given only where an element's atoms differ by 0.05 e or more.", "A Bader charge is not an oxidation state: in a salt it's usually smaller, and in an alloy it also counts how the atoms share the space.", "Our own script averages the atoms' charges, and gives any maximum of the density on a bond between two like atoms of a non-metal or metalloid to those atoms.", "Electrons between the atoms, as in an electride, count as an atom's unless the density has a maximum there.", "The values leave out spin–orbit coupling.", "The remaining notes are on the crystal's structure and ground state.", "Without a U, r²SCAN+rVV10 can turn an insulating oxide or halide with moments into a metal.", "r²SCAN+rVV10 can give a metal moments that are too large, or that the real one lacks, and can choose the wrong order."], "caution": "The crystal's structure or ground state is in some doubt; see the notes after the results.", "structure": {"cell": {"a": 14.802, "c": 10.121}, "sites": [["Mn", "3a", 0, 0, 0], ["Zr", "18f", 0.0428, 0.1495, 0.8596], ["I", "18f", 0.0223, 0.5863, 0.6646], ["I", "18f", 0.0517, 0.1789, 0.3292]], "relaxed_in": "r²SCAN+rVV10", "starting_structure": "a calculated one from the Materials Cloud three-dimensional crystals database, as copied in the data set Massive Atomic Diversity"}, "values": {"mean_charges_e": {"Mn": -2.15, "Zr": 1.56, "I": -0.6}, "charges_of_unlike_sites_e": {"I1": -0.63, "I2": -0.57}, "mean_basin_volumes_Å3": {"Mn": 22.5, "Zr": 16.0, "I": 43.5}}, "ground_state": {"method": "r²SCAN+rVV10", "program": "our DFT code", "energy_above_hull_meV_per_atom": 0, "magnetic_order": "ferromagnetic", "kind_of_order_is_decided_in_this_method": false}, "notes_on_the_results": {"notes": ["The remaining notes are on the crystal's structure and ground state.", "The magnetic order is undecided, since the lowest states are too close to rank with confidence.", "The ground state's Fermi level lies about 0.3 eV above a gap of about 1.0 eV, with 1 electron between them for every 19 atoms."]}, "run_times": {"this_property": ["Our DFT code, r²SCAN+rVV10 single point with Bader charges (19 atoms, 162 k-points, spin-polarised): 2.6 min on 16 vCPUs (AMD EPYC)."]}}